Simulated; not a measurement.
{"formula": "Mg3Cr4(PO4)6", "space_group": "P-1", "property": "band gap", "method": {"name": "HSE06, without phonons or spin–orbit coupling", "program": "dft", "known_error": "In our tests on 44 magnetic insulators of 3d metals, HSE06 missed the measured gap, mostly an edge of absorption, by 0.7 eV on average, and was usually too wide."}, "notes": ["Whether the gap is direct is judged in the zone of the magnetic cell, which is twice as large as the crystal's primitive cell and folds its bands.", "Excitations within a partly filled d shell can absorb light far below this gap.", "The remaining notes are on the crystal's structure and ground state.", "r²SCAN+U can choose the wrong magnetic order, or give one to a crystal that really has none."], "values": {"band_gap_eV": 4.36, "gap_type": "direct", "least_direct_gap_eV": 4.36, "sizes_of_the_largest_moments_within_atomic_spheres_μB": {"Cr": 2.39}}, "structure": {"cell": {"a": 6.281, "b": 7.864, "c": 9.25, "alpha": 105.18, "beta": 108.15, "gamma": 101.58}, "sites": [["Mg", "1a", 0, 0, 0], ["Mg", "2i", 0.2839, 0.8098, 0.2904], ["Cr", "2i", 0.0508, 0.716, 0.5232], ["Cr", "2i", 0.3821, 0.4593, 0.1101], ["P", "2i", 0.0939, 0.5963, 0.8338], ["P", "2i", 0.2252, 0.1471, 0.7668], ["P", "2i", 0.3914, 0.234, 0.3669], ["O", "2i", 0.0119, 0.1876, 0.6577], ["O", "2i", 0.0708, 0.5484, 0.6543], ["O", "2i", 0.1159, 0.7914, 0.9171], ["O", "2i", 0.1205, 0.536, 0.1599], ["O", "2i", 0.2082, 0.9465, 0.7027], ["O", "2i", 0.2231, 0.1994, 0.9408], ["O", "2i", 0.2458, 0.2863, 0.4648], ["O", "2i", 0.2677, 0.0383, 0.2371], ["O", "2i", 0.3154, 0.5426, 0.9186], ["O", "2i", 0.3728, 0.7633, 0.5066], ["O", "2i", 0.4493, 0.3714, 0.2856], ["O", "2i", 0.4568, 0.2657, 0.7694]], "relaxed_in": "r²SCAN+U (U = 1 eV on Cr)", "starting_structure": "a calculated one from the Open Quantum Materials Database"}, "ground_state": {"method": "r²SCAN+U", "program": "dft", "energy_above_hull_meV_per_atom": 0, "band_gap_eV": 2.81, "magnetic_order": "antiferromagnetic"}, "run_times": {"this_property": ["HSE06 single point with band energies (74 atoms, 6 k-points, bands at 6 k-points, spin-polarised): 2.4 min on 32 vCPUs (AMD EPYC)."]}}